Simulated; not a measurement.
{"formula": "U2PH2S", "space_group": "P-3m1", "property": "relaxed structure and formation energy", "method": {"name": "r²SCAN", "program": "dft", "known_error": "On compounds of Pa to Cm in our tests, with or without rVV10, it missed over 50 measured formation enthalpies by 0.07 to 0.08 eV per atom and 147 volumes by 2.2% on average. Its competing phases and elements may have used any of our builds. Put on one zero, their energies agreed within 0.13 meV per atom in nine of ten, but about one magnetic run in fifty ended in another state."}, "notes": ["A learned potential took the relaxation's first steps, and DFT finished it. No distortion of lower symmetry was looked for, except any that an order of spins or orbitals brings, so the crystal may be unstable against one.", "The values with spin–orbit coupling rest on a further run, with no atom moved and the spins started along c. All the others leave it out. With Pa to Cm we haven't tested the coupling's effect on the formation energy against measurement, and it can differ much between functionals and between programs.", "The hull is built from a list of measured and predicted phases of these elements, in the same method. Most of those were relaxed by a learned potential and then loosely by DFT, which in a few left the potential's cell as it was.", "In our tests the cohesive energies of Th to Cm missed by up to 1 eV per atom.", "The states at the Fermi level are averaged over about 0.1 eV.", "The formation energy leaves out zero-point energy, which matters with so much hydrogen.", "Our list of phases has no other structure of this formula, so none was compared.", "A partly filled 5f shell has several states in r²SCAN, and a calculation can end in one that is up to 0.1 eV per atom above the lowest, with another gap and another ranking of the magnetic orders. In our tests, r²SCAN's volumes for metals with moments on uranium ran from 4% too small to 7% too large.", "The moments on uranium are the spins alone, without the orbital moment, which opposes the spin and is usually as large or larger. The real moments on uranium, and their order, may be quite different, and in many such metals they vanish.", "Uranium has no stable isotope, so this crystal is radioactive.", "DFT can miss strong correlation in the 5f bands of uranium, so the real states at the Fermi level may be quite different.", "r²SCAN can give a metal moments that are too large, or that the real one lacks, and can choose the wrong order."], "structure": {"cell": {"a": 3.852, "c": 7.422}, "sites": [["U", "2d", "1/3", "2/3", 0.2473], ["P", "1a", 0, 0, 0], ["H", "2d", "1/3", "2/3", 0.7469], ["S", "1b", 0, 0, 0.5]], "relaxed_in": "r²SCAN", "before_relaxation": {"source": "a calculated one from the Alexandria database", "left_out_as_compressed": true, "compared_with": "the relaxed cell, which is over 3% larger"}}, "values": {"formation_energy_eV_per_atom": -1.208, "energy_above_hull_meV_per_atom": 0, "cohesive_energy_eV_per_atom": 4.86, "band_gap_eV": 0.0, "states_at_fermi_level_per_eV_per_atom": 0.32, "unenhanced_sommerfeld_coefficient_mJ_per_K2_per_mol_of_atoms": 0.76, "density_g_per_cm3": 9.42, "volume_Å3_per_atom": 15.89, "magnetic_order": "antiferromagnetic", "kind_of_order_is_decided_in_this_method": true, "net_moment_μB_per_formula_unit": 0.0, "formation_energy_with_spin_orbit_eV_per_atom": -1.209, "band_gap_with_spin_orbit_eV": 0.0, "states_at_fermi_level_with_spin_orbit_per_eV_per_atom": 0.28, "dimensions_of_bonding": 3, "is_polar": false, "nearest_neighbours_Å": {"U–H": 2.22, "H–S": 2.88, "U–P": 2.88}, "neighbours": {"U": "3 H at 2.22 Å, 3 P at 2.88 Å and 3 S at 2.91 Å", "P": "6 U at 2.88 Å", "H": "3 U at 2.22 Å", "S": "6 H at 2.88 Å and 6 U at 2.91 Å"}, "shortest_distances_of_other_pairs_Å": {"U–U": 3.85}, "lowest_mixture_of_other_formulas": [{"formula": "UPH", "space_group": "P6_3/mmc", "share_of_atoms": 0.5, "formation_energy_eV_per_atom": -1.003, "structure_is_by_analogy": true}, {"formula": "UHS", "space_group": "P-6m2", "share_of_atoms": 0.5, "formation_energy_eV_per_atom": -1.354, "structure_is_from": "OQMD"}], "energy_above_that_mixture_meV_per_atom": -30}, "notes_on_the_results": {"notes": ["Through its 3 P, 3 H and 3 S, U shares faces with 6 U, edges with 6 U, and corners with 6 U.", "The formation energy is relative to α-U, black P (measured enthalpies usually start from red P or else from white P, which lies higher), H₂ molecules and orthorhombic S₈.", "The relaxed crystal is itself among the listed phases, one from Alexandria."]}, "run_times": {"relaxation_and_ground_state": ["The learned potential PET-OMat, first guess at the structure, which DFT may not use (6 atoms): 9 s on 4 vCPUs (AMD EPYC).", "r²SCAN single point, 7 runs (spin-polarised): from 19 s (6 atoms, 144 k-points) to 69 s (6 atoms, 1,125 k-points) on 4 vCPUs (Intel Xeon), summing to 4.7 min.", "r²SCAN single point, 5 runs (12 atoms, spin-polarised): from 23 s (676 k-points) to 3.0 min (288 k-points, light settings) on 16 vCPUs (Intel Xeon), summing to 7.7 min.", "r²SCAN relaxation, 2 runs (spin-polarised): 42 s (6 atoms, 576 k-points, 8 steps) and 80 s (12 atoms, 676 k-points, 4 steps) on 16 vCPUs (Intel Xeon).", "r²SCAN single point (6 atoms, 576 k-points, light settings): 7 s on 4 vCPUs (Intel Xeon).", "r²SCAN single point with band energies (12 atoms, 676 k-points, bands at 178 k-points, spin-polarised): 34 s on 16 vCPUs (Intel Xeon).", "r²SCAN single point with density of states (12 atoms, 144 k-points, 1,152-point k-mesh for the density of states, spin-polarised): 19 s on 16 vCPUs (Intel Xeon).", "r²SCAN+SOC single point with density of states (12 atoms, 144 k-points, 1,152-point k-mesh for the density of states): 2.8 min on 16 vCPUs (Intel Xeon).", "Together these used 3.9 vCPU-hours."]}}